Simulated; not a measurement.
{"formula": "GdIn3", "space_group": "Pm-3m", "property": "Mössbauer parameters", "of": {"nucleus": "155Gd"}, "method": {"name": "r²SCAN", "program": "dft", "known_error": "In our tests its isomer shifts missed 17 measured ones by 0.02 mm/s on average, of a range of 0.7."}, "notes": ["The parameters are for atoms at rest. Velocities are for the γ ray of 86.5 keV. The coupling is eQVzz, for the ground level's tabulated quadrupole moment Q of +1270 mb (Stone, IAEA, INDC(NDS)-0833, 2021).", "The isomer shift is against a source in SmPd₃, from the density at the nucleus by a straight line that is fitted to the measured shifts of 17 sites. Thirteen of those sites are in closely related silicides, and none is in an oxide. In our tests on three metals, Vzz was 0.4 to 1.6 times the measured one.", "Spin–orbit coupling is left out, which can move the gradients at and beside Gd and In. In our tests it moved some heavy elements' by next to nothing, and Bi's in Bi₂Se₃ by over half.", "The gradients are those of the magnetic state, whose order, uneven filling of the orbitals or slight distortion can give a site a gradient or an asymmetry that the structure's symmetry forbids.", "The remaining notes are on the crystal's structure and ground state.", "r²SCAN can choose the wrong magnetic order in a metal."], "caution": "Some of these results are doubtful; see the notes after them.", "structure": {"cell": {"a": 4.632}, "sites": [["Gd", "1a", 0, 0, 0], ["In", "3c", 0, 0.5, 0.5]], "relaxed_in": "r²SCAN", "starting_structure": "a calculated one from the Materials Project"}, "values": {"sites": {"Gd": {"isomer_shift_mm_per_s": 0.61, "quadrupole_coupling_mm_per_s": -0.07}}}, "ground_state": {"method": "r²SCAN", "program": "dft", "energy_above_hull_meV_per_atom": 0, "magnetic_order": "antiferromagnetic"}, "notes_on_the_results": {"notes": ["At Gd, a coarser mesh of k-points changes the quadrupole coupling by 0.02 mm/s.", "So its gradient, in 10²¹ V/m², isn't given as a value: Vzz = −0.169 along ⟨100⟩ and η = 0.", "No hyperfine field is given, since in our tests at Eu and Gd its contact part was 3 to 8 times the whole measured field.", "The structure's symmetry would allow no gradient at Gd, but the magnetic order, or a distortion too slight to be shown, breaks that symmetry."]}, "run_times": {"this_property": ["r²SCAN single point with electric field gradients, 2 runs (8 atoms, spin-polarised): 18 s (900 k-points) and 42 s (1,944 k-points) on 16 vCPUs (AMD EPYC)."]}}